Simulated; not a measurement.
{"formula": "Ti3Co4In", "space_group": "P4/mmm", "property": "magnetic ground state among collinear orders", "method": {"name": "r²SCAN", "program": "dft", "known_error": "On metals of V to Ni other than oxides and halides in our tests, it told rightly whether a magnet has a net moment or is an antiferromagnet in 82 of 96, made strong magnets' net moments 14% too large on average, and gave moments to 13 of 22 that have no magnetic order. Its competing phases and elements may have used any of our builds. Put on one zero, their energies agreed within 0.13 meV per atom in nine of ten, but about one magnetic run in fifty ended in another state."}, "notes": ["The moments are spins alone, and a site's is that within a sphere whose radius is about 0.4 of its atom's shortest bond.", "A label such as Ti1 counts that element's sites, in the structure's order.", "The polarisation is averaged over about 0.1 eV.", "Moments that are too large can reverse the polarisation's sign, as they do in iron.", "r²SCAN puts the magnetic metals Cr, Fe and Co too low in energy beside many of their compounds, so one that has been made can seem unstable, most of all where that element is among its competing phases.", "In our tests r²SCAN made most magnetic metals' net moments too large, a few by over half. A weak moment can be several times too large, and even a large one may not be real."], "caution": "Some of these results are doubtful; see the notes after them.", "values": {"magnetic_order": "ferromagnetic", "kind_of_order_is_decided_in_this_method": true, "net_moment_μB_per_formula_unit": 3.0, "magnetisation_T": 0.32, "site_moments_μB": {"Ti1": -0.46, "Ti2": -0.42, "Ti3": -0.25, "Co": 1.27}, "spin_polarisation_at_fermi_level_percent": 96, "list_of_orders": [{"order": "parallel spins", "energy_meV_per_magnetic_atom": 0}, {"order": "spins opposed in all of the Co–Co pairs at 2.83 Å, none at 3.00 Å and none at 3.24 Å (no moment on Ti)", "energy_meV_per_magnetic_atom": 27}, {"order": "spins opposed in none of the Co–Co pairs at 2.83 Å, half at 3.00 Å and none at 3.24 Å (no moment on Ti)", "energy_meV_per_magnetic_atom": 67}, {"order": "spins opposed in all of the Co–Ti1 pairs at 2.55 Å, none of the Co–Co pairs at 2.83 Å, none at 3.00 Å and all at 3.24 Å", "energy_meV_per_magnetic_atom": 76}]}, "structure": {"cell": {"a": 4.245, "c": 6.069}, "sites": [["Ti", "1a", 0, 0, 0], ["Ti", "1b", 0, 0, 0.5], ["Ti", "1c", 0.5, 0.5, 0], ["Co", "4i", 0, 0.5, 0.2331], ["In", "1d", 0.5, 0.5, 0.5]], "relaxed_in": "r²SCAN", "starting_structure": "a calculated one from the Alexandria database"}, "ground_state": {"method": "r²SCAN", "program": "dft", "energy_above_hull_meV_per_atom": 17}, "notes_on_the_results": {"notes": ["By their coarse meshes of k-points, the list's energies can be several meV off.", "The crystal lies 17 meV per atom above another structure of this formula, one built by analogy with a form of Ti₃Co₄Ga, in space group R-3m.", "The opposed moments on Ti are too small to count in the order's name, and over 0.5 μB they would make it ferrimagnetic.", "This is the lowest state found from 15 collinear starts. The list's distances and energies, per Co, are from rougher runs with fewer k-points, on the structure relaxed from parallel spins. With the two compared states relaxed and with the full k-points, the best other state of short period (spins opposed in none of the Co–Co pairs at 2.83 Å, half at 3.00 Å and none at 3.24 Å) lies 58 meV per Co higher. An order that turns over less often, as with two layers up and two down, or unevenly, as with one spin in four, lies closer to parallel spins, at +24 meV per Co with the full k-points, but isn't counted as the best other state. The list leaves out further states, from +74 up."]}}